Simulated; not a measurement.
{"formula": "MoCo2Rh", "space_group": "Amm2", "property": "Bader charges", "method": {"name": "r²SCAN, with Bader's analysis of the density", "program": "our DFT code", "known_error": "In our tests on over 100 crystals, our DFT code's and VASP's mean charges of an element differed by 0.01 e in the median, and by about 0.3 e at most, in perchlorates, where our DFT code's match a calculation with all the electrons."}, "notes": ["A Bader charge is not an oxidation state: in a salt it's usually smaller, and in an alloy it also counts how the atoms share the space.", "Our own script averages the atoms' charges, and gives any maximum of the density on a bond between two like atoms of a non-metal or metalloid to those atoms.", "Electrons between the atoms, as in an electride, count as an atom's unless the density has a maximum there.", "The remaining notes are on the crystal's structure and ground state.", "r²SCAN puts the magnetic metals Cr, Fe and Co too low in energy beside many of their compounds, so one that has been made can seem unstable, most of all where that element is among its competing phases.", "r²SCAN can give a metal moments that are too large, or that the real one lacks, and can choose the wrong order."], "values": {"mean_charges_e": {"Mo": 0.78, "Co": -0.08, "Rh": -0.62}, "mean_basin_volumes_Å3": {"Mo": 13.0, "Co": 11.2, "Rh": 14.8}}, "structure": {"cell": {"a": 4.219, "b": 5.257, "c": 9.071}, "sites": [["Mo", "2a", 0, 0, 0], ["Mo", "2b", 0.5, 0, 0.3422], ["Co", "2a", 0, 0, 0.5082], ["Co", "2b", 0.5, 0, 0.838], ["Co", "4d", 0, 0.2469, 0.7603], ["Rh", "4e", 0.5, 0.2454, 0.5931]], "relaxed_in": "r²SCAN", "starting_structure": "a calculated one from the Open Quantum Materials Database"}, "ground_state": {"method": "r²SCAN", "program": "our DFT code", "energy_above_hull_meV_per_atom": 94, "magnetic_order": "antiferromagnetic"}, "run_times": {"this_property": ["Our DFT code, r²SCAN single point with Bader charges (16 atoms, 432 k-points, spin-polarised): 94 s on 16 vCPUs (Intel Xeon)."]}}